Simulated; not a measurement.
{"formula": "YAg2ScO4", "space_group": "P-3m1", "property": "Seebeck coefficient against doping and temperature", "of": {"carriers": "electrons"}, "method": {"name": "Boltzmann equation at a constant relaxation time, on HSE06's bands with spin–orbit coupling, as our own script fitted them to its levels and r²SCAN's", "program": "The DFT code and BoltzTraP2 26.3.1", "known_error": "In our only tests with gaps over 1 eV in r²SCAN, on three oxides and TiCoSb, whose gaps reach 2.2 eV, it fell short of all 14 measured coefficients, typically by a third. Our checks add no k-points between the lines that a note describes, so a value can occasionally be off by several times what they show, above all where many bands cross near an edge, as in a supercell."}, "notes": ["Each mass is that of one parabolic band with as many electrons and the same conductivity or Seebeck coefficient.", "The values without an axis are for grains of all orientations side by side.", "While one sign of carrier conducts, the coefficient depends on how the relaxation time changes with energy, and not on its length. The second set of values has scattering in proportion to the density of states, which in doped crystals missed measurements by more, nearly always falling short, and sometimes had the wrong sign.", "Doping only moves the Fermi level in the static crystal's bands, which is crude at 10²¹ per cm³. Phonon drag and polarons are left out, and whether the crystal can be so doped or so heated isn't calculated.", "The remaining notes are on the crystal's structure and ground state.", "r²SCAN puts Cu's and Ag's filled d levels too high, so such a compound's gap is typically 0.8 to 1.5 eV too narrow, and can close."], "structure": {"cell": {"a": 3.357, "c": 12.421}, "sites": [["Ag", "2d", "1/3", "2/3", 0.2561], ["Y", "1a", 0, 0, 0], ["Sc", "1b", 0, 0, 0.5], ["O", "2d", "1/3", "2/3", 0.0898], ["O", "2d", "1/3", "2/3", 0.4225]], "relaxed_in": "r²SCAN", "starting_structure": "a calculated one from the Open Quantum Materials Database"}, "values": {"net_doping_per_cm3": [1e+18, 1e+19, 1e+20, 1e+21], "seebeck_coefficient_microvolt_per_K": {"300 K": [-447, -253, -94, -30], "600 K": [-541, -344, -163, -63], "900 K": [-602, -404, -217, -98]}, "seebeck_coefficient_with_scattering_by_density_of_states_microvolt_per_K": {"300 K": [-400, -208, -60, null], "600 K": [-487, -291, -114, 5], "900 K": [-538, -341, -154, -7]}, "seebeck_coefficient_by_axis_microvolt_per_K": {"a": {"300 K": [-446, -252, -93, -29], "600 K": [-539, -342, -161, -69], "900 K": [-602, -405, -219, -112]}, "c": {"300 K": [-447, -254, -96, -30], "600 K": [-542, -345, -164, -60], "900 K": [-602, -404, -216, -89]}}, "conductivity_over_relaxation_time_1e18_per_ohm_m_s": {"300 K": [0.045, 0.45, 4.2, 31], "600 K": [0.043, 0.42, 4.1, 30], "900 K": [0.039, 0.39, 3.7, 27]}, "conductivity_over_relaxation_time_by_axis_1e18_per_ohm_m_s": {"a": {"300 K": [0.026, 0.26, 2.4, 18], "600 K": [0.024, 0.24, 2.3, 17], "900 K": [0.022, 0.22, 2.1, 16]}, "c": {"300 K": [0.084, 0.83, 7.9, 58], "600 K": [0.079, 0.79, 7.6, 55], "900 K": [0.073, 0.72, 7.0, 49]}}, "fermi_level_above_the_conduction_band_bottom_eV": {"300 K": [-0.07, 0.0, 0.1, 0.42], "600 K": [-0.2, -0.07, 0.08, 0.39], "900 K": [-0.35, -0.17, 0.04, 0.35]}, "conductivity_mass_in_electron_masses": {"300 K": [0.62, 0.62, 0.66, 0.91], "600 K": [0.66, 0.67, 0.69, 0.95], "900 K": [0.72, 0.73, 0.75, 1.1]}, "seebeck_mass_in_electron_masses": {"300 K": [0.7, 0.7, 0.72, 0.99], "600 K": [0.72, 0.72, 0.74, 1.1], "900 K": [0.77, 0.77, 0.8, 1.2]}, "highest_power_factor_over_relaxation_time_1e10_W_per_m_K2_s": {"300 K": 3.9, "600 K": 12, "900 K": 26}, "doping_at_that_power_factor_per_cm3": {"300 K": 5e+19, "600 K": 1e+21, "900 K": 1e+21}, "seebeck_coefficient_at_that_power_factor_microvolt_per_K": {"300 K": -129, "600 K": -63, "900 K": -98}, "with_a_coefficient_of_at_least_100_microvolt_per_K": {"highest_power_factor_over_relaxation_time_1e10_W_per_m_K2_s": {"600 K": 11, "900 K": 25}, "doping_at_that_power_factor_per_cm3": {"600 K": 2e+20, "900 K": 9e+20}, "seebeck_coefficient_at_that_power_factor_microvolt_per_K": {"600 K": -132, "900 K": -100}}, "gap_of_these_bands_eV": 3.67}, "ground_state": {"method": "r²SCAN", "program": "dft", "energy_above_hull_meV_per_atom": 41, "magnetic_order": "none"}, "notes_on_the_results": {"notes": ["The bands are r²SCAN's, corrected by a fit to HSE06's own levels at 50 k-points. Near the edges the fit misses a point that is left out of it by about 2 meV, on average.", "The bands have a gap of 3.67 eV, against a gap of 2.70 eV in r²SCAN with spin–orbit coupling.", "The sums count the calculated bands' states within 1.2 eV of the band edges, with BoltzTraP2's limit on the Fermi function's argument (fd._FD_XMAX) set to 60. For the second set, our script finds the mean squared velocity at each energy in bins of 0.005 meV, on up to eight randomly shifted k-meshes.", "BoltzTraP2 interpolated the bands from 461 k-points that symmetry leaves distinct, and misses further points near the edges by about 1 meV. The crystal's lattice planes lie up to 12.4 Å apart, so each k-point near a band edge was put on a line of 12 across the zone, at right angles to those planes. As a check, the sums were repeated with lines of half as many, and with a Fourier series that is smoother from one line to the next, each time with other random shifts. That changes the given tables of Seebeck coefficients and conductivities by 5% or less, with a coefficient's size taken as at least 86 μV/K and at most 500. Any that it changes by over 5%, or doesn't give, is null, as is an axis's coefficient wherever its conductivity is. So is any mass or power factor that rests on one, or itself changes by over 10%, or whose best doping isn't settled.", "The highest power factor is sought among the dopings of 10¹⁷ to 10²¹ per cm³ that give the coefficient the carriers' own sign, and leave the Fermi level within 0.5 eV of the gap. At 600 and 900 K it is still rising at one of those limits. At 600 and 900 K its coefficient is under 100 μV/K in size, so the carriers' own conduction of heat would leave a poor thermoelectric."]}, "run_times": {"this_property": ["r²SCAN+SOC single point with band energies, 3 runs (8 atoms, 98 k-points): from 8 s (bands at 26 k-points) to 28 s (bands at 154 k-points) on 16 vCPUs (Intel Xeon), summing to 47 s.", "r²SCAN+SOC single point with band energies, 2 runs (8 atoms, 98 k-points): 13 s (bands at 7 k-points) and 20 s (bands at 8 k-points) on 4 vCPUs (Intel Xeon).", "Gaussian-process model of a hybrid's correction to the bands, 3 runs: 1 to 2 s each on 4 vCPUs (AMD EPYC), summing to 4 s.", "HSE06+SOC single point with band energies, 2 runs (8 atoms, 36 k-points, light settings): 48 s (bands at 24 k-points) and 80 s (bands at 19 k-points) on 16 vCPUs.", "r²SCAN+SOC single point with band energies, 2 runs (8 atoms, 98 k-points): 35 s (bands at 139 k-points) and 44 s (bands at 138 k-points) on 16 vCPUs (Intel Xeon).", "BoltzTraP2, band interpolation and Boltzmann transport, 3 runs (8 atoms, 6 bands): from 18 s (281 irreducible k-points) to 20 s (461 irreducible k-points) on 4 vCPUs (Intel Xeon), summing to 57 s.", "Together these used 74 vCPU-minutes."]}}